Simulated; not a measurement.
{"material": "amorphous Zn₀.₇Ti₀.₃O₁.₁₁N₀.₁₂ on monolayer MoTe₂", "family": "amorphous insulators on monolayer channels", "design": {"channel": "MoTe2", "host": "Zn", "guest": "Ti", "share": 0.3, "nitrogen": 0.1}, "what": "one cell of amorphous Zn₀.₇Ti₀.₃O₁.₁₁N₀.₁₂", "formula": "Ti17Zn40N8O62", "method": "Quenched from the melt with the learned potential PET-MAD, which also gave the vibrations, and relaxed with its cell in r²SCAN (our DFT code). The gap with vibrations is from one snapshot, so its difference from the gap at rest is noisy. A gap is at Γ. It passes over one filled level for every 20 anions, and up to as many empty ones that are spread over fewer than ten atoms. The optical permittivity is from r²SCAN in VASP.", "check_against_measurements": {"summary": "This method failed its check, against 20 barriers for holes by photoemission on MoS₂ and WS₂ of one or more layers. A change of insulator was 1.31 eV off (root mean square), where 0.5 was allowed and predicting no change gives 1.28. The values were 1.0 eV off, and the worst, one each of TiO₂ and ZnO, 2.5 eV. Three changes of channel on silica were 0.95 eV off, against 0.57. Six conduction edges by internal photoemission were from 0.4 eV too low to 1.4 eV too high. These figures are from before hydrogen was tethered to the anions in the melt. The channel's gap, which the barrier for electrons subtracts, is unchecked, as are the density, the permittivity and the bonds.", "properties": {}}, "caveats": ["By our own rule, a cell is partly crystallised if its cations' strongest Bragg peak is over half a perfect crystal's. Glassy ones have 0.15 to 0.4 of it, and some lie between.", "The hybrid's gaps of these glasses can miss those of real films by about 2 eV either way. Silica's is 9.9 eV against a measured 8.9 (Afanas'ev and Stesmans, 2000)."], "quench_ps": 15.3, "partly_crystallised": false, "density_g_cm3": 4.628, "optical_permittivity_zz": 4.405, "gap_ev": {"r2scan": 2.599, "hse06": 3.709, "dielectric_dependent_pbe0": 4.236, "dielectric_dependent_pbe0_with_vibrations": 4.046}, "cations": {"Ti": {"anions_around": 5.118, "median_bond_angstrom": 1.914}, "Zn": {"anions_around": 3.825, "median_bond_angstrom": 1.969}}, "largest_force_left_ev_angstrom": 0.034, "structure_from_learned_potential": {"lattice_angstrom": [[11.786, 0.0, 0.0], [0.0, 11.786, 0.0], [0.0, 0.0, 11.786]], "sites_fractional": [["Zn", 0.3046, 0.2418, 0.7584], ["O", 0.6249, 0.03, 0.7889], ["N", 0.7435, 0.309, 0.3743], ["O", 0.3598, 0.584, 0.2797], ["O", 0.5365, 0.4955, 0.0125], ["O", 0.7084, 0.9039, 0.1491], ["O", 0.1771, 0.913, 0.7703], ["Zn", 0.22, 0.8427, 0.4904], ["N", 0.1174, 0.7302, 0.5567], ["Zn", 0.2532, 0.4705, 0.79], ["O", 0.4096, 0.3902, 0.7709], ["N", 0.0525, 0.0756, 0.5863], ["O", 0.1882, 0.1146, 0.8512], ["O", 0.6205, 0.3177, 0.8687], ["Zn", 0.5807, 0.7696, 0.5368], ["O", 0.9719, 0.5398, 0.0444], ["Zn", 0.5319, 0.9219, 0.8666], ["Zn", 0.1303, 0.6656, 0.7123], ["Zn", 0.7695, 0.5492, 0.1211], ["Zn", 0.334, 0.2511, 0.3789], ["O", 0.0623, 0.513, 0.6379], ["Zn", 0.7885, 0.9135, 0.4527], ["Zn", 0.6554, 0.002, 0.6367], ["Ti", 0.6827, 0.0557, 0.1439], ["Zn", 0.7764, 0.3208, 0.2212], ["Zn", 0.8708, 0.0644, 0.9157], ["Ti", 0.3764, 0.7487, 0.2761], ["Zn", 0.2563, 0.003, 0.247], ["O", 0.8035, 0.1477, 0.2087], ["Ti", 0.8996, 0.5228, 0.6611], ["Ti", 0.5444, 0.6487, 0.0169], ["Zn", 0.3943, 0.1139, 0.0334], ["Zn", 0.1446, 0.3653, 0.5709], ["O", 0.0307, 0.7612, 0.1617], ["Zn", 0.6415, 0.16, 0.8787], ["Zn", 0.015, 0.297, 0.8157], ["Ti", 0.9534, 0.1211, 0.2051], ["O", 0.8745, 0.6003, 0.2451], ["O", 0.6271, 0.0699, 0.3111], ["O", 0.8453, 0.6529, 0.7227], ["Zn", 0.5027, 0.1743, 0.2528], ["O", 0.6918, 0.5443, 0.4289], ["Ti", 0.1323, 0.1063, 0.9999], ["N", 0.3912, 0.9731, 0.9519], ["Zn", 0.9147, 0.7971, 0.8092], ["O", 0.2269, 0.5082, 0.4719], ["Ti", 0.0641, 0.0303, 0.7361], ["N", 0.9098, 0.4417, 0.8152], ["O", 0.2049, 0.2343, 0.4736], ["O", 0.2159, 0.3561, 0.2804], ["Zn", 0.3649, 0.7306, 0.801], ["Zn", 0.7313, 0.1541, 0.4164], ["O", 0.4995, 0.8356, 0.2853], ["Ti", 0.3118, 0.992, 0.8152], ["Ti", 0.0798, 0.2927, 0.3361], ["N", 0.9485, 0.1391, 0.7906], ["O", 0.6124, 0.7886, 0.9278], ["O", 0.1501, 0.9421, 0.3681], ["Zn", 0.9783, 0.8897, 0.0699], ["Zn", 0.7468, 0.8172, 0.0148], ["O", 0.5391, 0.1088, 0.11], ["O", 0.2687, 0.9929, 0.5414], ["Ti", 0.9253, 0.5834, 0.8988], ["Zn", 0.8125, 0.6622, 0.3932], ["O", 0.3026, 0.4763, 0.948], ["O", 0.1727, 0.3358, 0.732], ["O", 0.0548, 0.1377, 0.3374], ["Zn", 0.744, 0.4076, 0.8136], ["Zn", 0.0241, 0.8582, 0.3071], ["Ti", 0.2314, 0.5123, 0.3003], ["Zn", 0.6509, 0.785, 0.2509], ["O", 0.6955, 0.7841, 0.4104], ["O", 0.5373, 0.9331, 0.53], ["O", 0.5026, 0.644, 0.8454], ["O", 0.2934, 0.6109, 0.7043], ["Zn", 0.8473, 0.4091, 0.4478], ["O", 0.2359, 0.1125, 0.1135], ["O", 0.6599, 0.6694, 0.128], ["Ti", 0.0769, 0.5929, 0.4928], ["O", 0.4249, 0.6987, 0.0982], ["Zn", 0.5031, 0.9782, 0.3742], ["O", 0.7891, 0.4273, 0.6083], ["O", 0.7922, 0.3937, 0.084], ["Zn", 0.1884, 0.4031, 0.0352], ["O", 0.7834, 0.6515, 0.9296], ["O", 0.4062, 0.877, 0.7433], ["O", 0.9857, 0.3016, 0.2138], ["Zn", 0.3381, 0.8544, 0.0456], ["O", 0.8747, 0.8923, 0.9429], ["Zn", 0.1317, 0.8139, 0.9001], ["O", 0.95, 0.9697, 0.2119], ["O", 0.9508, 0.9123, 0.703], ["Ti", 0.6383, 0.507, 0.5664], ["O", 0.5486, 0.3926, 0.5504], ["O", 0.3744, 0.084, 0.3292], ["Zn", 0.2872, 0.613, 0.0379], ["Zn", 0.5924, 0.3643, 0.393], ["O", 0.1746, 0.5369, 0.1414], ["N", 0.7717, 0.0513, 0.5344], ["O", 0.0157, 0.3716, 0.4502], ["O", 0.3385, 0.7496, 0.4287], ["O", 0.2804, 0.8437, 0.1988], ["O", 0.0951, 0.5995, 0.3279], ["O", 0.6494, 0.5341, 0.7376], ["O", 0.7334, 0.0933, 0.9981], ["Zn", 0.4723, 0.5337, 0.7204], ["Ti", 0.4765, 0.3797, 0.9174], ["O", 0.2722, 0.7421, 0.939], ["Zn", 0.3445, 0.6168, 0.5321], ["Ti", 0.0163, 0.6137, 0.1826], ["O", 0.3805, 0.1058, 0.7287], ["Ti", 0.6687, 0.6843, 0.7976], ["O", 0.4045, 0.2623, 0.9715], ["N", 0.0386, 0.6872, 0.849], ["O", 0.0834, 0.2999, 0.9778], ["Zn", 0.9895, 0.8342, 0.5686], ["O", 0.4634, 0.3143, 0.3159], ["O", 0.114, 0.9504, 0.996], ["Zn", 0.8854, 0.1003, 0.635], ["O", 0.9813, 0.123, 0.0515], ["Zn", 0.412, 0.987, 0.6122], ["Ti", 0.155, 0.0758, 0.4733], ["O", 0.6601, 0.7852, 0.6902], ["O", 0.9173, 0.578, 0.4965], ["Zn", 0.9487, 0.3597, 0.0531], ["O", 0.5071, 0.6217, 0.5743], ["O", 0.9193, 0.8161, 0.4243]]}, "structure_after_r2scan": {"lattice_angstrom": [[12.033, 0.017, -0.105], [0.017, 11.589, 0.03], [-0.105, 0.03, 11.663]], "sites_fractional": [["Zn", 0.2996, 0.2319, 0.7898], ["O", 0.6126, 0.0288, 0.7817], ["N", 0.742, 0.326, 0.3565], ["O", 0.3606, 0.58, 0.2844], ["O", 0.5301, 0.4893, 0.0177], ["O", 0.6914, 0.9114, 0.157], ["O", 0.1744, 0.9056, 0.7682], ["Zn", 0.2177, 0.8389, 0.4888], ["N", 0.114, 0.7291, 0.5546], ["Zn", 0.261, 0.4678, 0.7911], ["O", 0.4187, 0.3995, 0.7709], ["N", 0.0548, 0.0725, 0.584], ["O", 0.1871, 0.1068, 0.8511], ["O", 0.6159, 0.3142, 0.8863], ["Zn", 0.5851, 0.7685, 0.5389], ["O", 0.9838, 0.5337, 0.0455], ["Zn", 0.5276, 0.909, 0.8543], ["Zn", 0.1291, 0.6664, 0.7151], ["Zn", 0.7787, 0.5609, 0.1086], ["Zn", 0.3314, 0.2512, 0.3765], ["O", 0.0602, 0.5075, 0.6418], ["Zn", 0.7872, 0.9226, 0.4487], ["Zn", 0.6556, 0.0156, 0.6303], ["Ti", 0.6734, 0.0653, 0.1525], ["Zn", 0.7766, 0.3313, 0.2022], ["Zn", 0.8735, 0.0744, 0.9154], ["Ti", 0.3779, 0.7462, 0.2813], ["Zn", 0.2575, 0.0015, 0.2454], ["O", 0.7978, 0.1543, 0.2001], ["Ti", 0.9008, 0.5161, 0.6661], ["Ti", 0.5478, 0.6446, 0.0252], ["Zn", 0.3935, 0.1089, 0.03], ["Zn", 0.1527, 0.362, 0.5727], ["O", 0.0345, 0.7614, 0.162], ["Zn", 0.6311, 0.1534, 0.8817], ["Zn", 0.0226, 0.2975, 0.8127], ["Ti", 0.9453, 0.1212, 0.2034], ["O", 0.8783, 0.5996, 0.242], ["O", 0.6214, 0.084, 0.3096], ["O", 0.8465, 0.6485, 0.7327], ["Zn", 0.4965, 0.189, 0.2453], ["O", 0.6949, 0.5541, 0.4374], ["Ti", 0.1302, 0.1093, 0.9991], ["N", 0.3958, 0.9663, 0.9479], ["Zn", 0.9153, 0.7963, 0.806], ["O", 0.2277, 0.5025, 0.4765], ["Ti", 0.0643, 0.026, 0.7348], ["N", 0.9131, 0.4355, 0.8217], ["O", 0.2036, 0.2325, 0.4694], ["O", 0.2108, 0.3523, 0.276], ["Zn", 0.3646, 0.7213, 0.8068], ["Zn", 0.7328, 0.1734, 0.4149], ["O", 0.4992, 0.8341, 0.2916], ["Ti", 0.3109, 0.9811, 0.8108], ["Ti", 0.0751, 0.2945, 0.3338], ["N", 0.954, 0.1401, 0.7893], ["O", 0.6216, 0.7878, 0.9329], ["O", 0.1487, 0.9418, 0.3614], ["Zn", 0.9732, 0.8855, 0.0673], ["Zn", 0.7285, 0.8886, 0.9968], ["O", 0.5409, 0.1335, 0.0989], ["O", 0.2697, 0.9917, 0.5346], ["Ti", 0.929, 0.5801, 0.9005], ["Zn", 0.8148, 0.6692, 0.3935], ["O", 0.3052, 0.4698, 0.9538], ["O", 0.179, 0.332, 0.7359], ["O", 0.0485, 0.1372, 0.3339], ["Zn", 0.749, 0.4105, 0.8741], ["Zn", 0.0205, 0.8609, 0.3049], ["Ti", 0.2332, 0.5097, 0.3043], ["Zn", 0.6466, 0.7809, 0.2527], ["O", 0.6961, 0.7904, 0.4128], ["O", 0.5389, 0.9376, 0.5302], ["O", 0.5086, 0.6455, 0.8507], ["O", 0.2885, 0.6104, 0.7053], ["Zn", 0.8472, 0.4204, 0.4385], ["O", 0.2381, 0.1089, 0.109], ["O", 0.6521, 0.6567, 0.1424], ["Ti", 0.0748, 0.5873, 0.4956], ["O", 0.428, 0.6971, 0.1014], ["Zn", 0.5037, 0.983, 0.3721], ["O", 0.7973, 0.4241, 0.604], ["O", 0.7971, 0.3967, 0.0564], ["Zn", 0.1923, 0.3999, 0.0436], ["O", 0.781, 0.6217, 0.9393], ["O", 0.4018, 0.8668, 0.7365], ["O", 0.977, 0.3074, 0.2125], ["Zn", 0.348, 0.8492, 0.0479], ["O", 0.8743, 0.8933, 0.9371], ["Zn", 0.1319, 0.8104, 0.9082], ["O", 0.9361, 0.9677, 0.208], ["O", 0.9491, 0.9133, 0.6988], ["Ti", 0.6465, 0.5019, 0.5727], ["O", 0.5655, 0.3829, 0.5469], ["O", 0.3777, 0.088, 0.3206], ["Zn", 0.293, 0.6091, 0.0433], ["Zn", 0.5921, 0.3773, 0.3817], ["O", 0.179, 0.539, 0.1446], ["N", 0.7719, 0.0635, 0.5306], ["O", 0.0159, 0.3715, 0.4502], ["O", 0.3379, 0.7472, 0.4336], ["O", 0.2842, 0.8412, 0.1997], ["O", 0.0962, 0.5939, 0.3304], ["O", 0.6564, 0.5274, 0.7455], ["O", 0.7303, 0.0732, 0.992], ["Zn", 0.4863, 0.5376, 0.7231], ["Ti", 0.4717, 0.375, 0.9179], ["O", 0.2726, 0.7391, 0.9415], ["Zn", 0.3458, 0.613, 0.5387], ["Ti", 0.0199, 0.6115, 0.1847], ["O", 0.3711, 0.0989, 0.7269], ["Ti", 0.6751, 0.6792, 0.8054], ["O", 0.3852, 0.2507, 0.9438], ["N", 0.0378, 0.687, 0.8511], ["O", 0.0929, 0.2931, 0.9794], ["Zn", 0.9898, 0.8343, 0.5646], ["O", 0.4558, 0.3262, 0.3173], ["O", 0.1037, 0.9518, 0.9947], ["Zn", 0.8879, 0.1035, 0.6344], ["O", 0.9785, 0.1279, 0.0516], ["Zn", 0.4116, 0.9865, 0.6074], ["Ti", 0.154, 0.0744, 0.4702], ["O", 0.6629, 0.779, 0.6939], ["O", 0.9192, 0.5812, 0.4963], ["Zn", 0.9571, 0.3572, 0.0473], ["O", 0.5093, 0.617, 0.5756], ["O", 0.9147, 0.8241, 0.4203]]}, "run_times": ["r²SCAN and HSE06 on the channel in our DFT code, 2 runs (3 to 12 atoms): 17 to 235 s each on 16 vCPUs (AMD EPYC, Intel Xeon).", "melt, quench and vibrations of the glass with PET-MAD, 6 runs (127 atoms): 1,674 to 3,552 s each on 4 vCPUs (AMD EPYC, Intel Xeon).", "r²SCAN relaxation of the glass in our DFT code, 6 runs (127 atoms): 300 to 844 s each on 16 vCPUs (AMD EPYC, Intel Xeon).", "levels of the glass in our DFT code, once with HSE06 and twice with dielectric-dependent PBE0, 6 runs (127 atoms): 489 to 1,199 s each on 16 vCPUs (AMD EPYC, Intel Xeon).", "melt and quench of the film with PET-MAD, 16 runs (184 atoms): 2,825 to 3,711 s each on 4 vCPUs (AMD EPYC).", "relaxation of the sheet on the film with PET-MAD and D3, 16 runs (220 atoms): 609 to 1,200 s each on 4 vCPUs (AMD EPYC).", "r²SCAN+rVV10 relaxation of the stack in our DFT code, 16 runs (220 atoms): 137 to 630 s each on 16 vCPUs (AMD EPYC, Intel Xeon)."]}